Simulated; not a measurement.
{"formula": "K2Li2PuS4", "space_group": "C2/m", "property": "refractive index and optical absorption", "method": {"name": "r²SCAN by independent particles, moved to HSE06's gap, without excitons, local fields, phonons or spin–orbit coupling", "program": "dft", "known_error": "We have no test on magnets, and in our tests on 54 other crystals with direct gaps over 1.2 eV, it missed the refractive index measured below the gap by 3% on average."}, "notes": ["In a magnet one shift for all transitions is crude, and those within an ion's own shell, which colour many such crystals, are missing. With Pu, spin–orbit coupling could lower the edge by anything from almost nothing to about 1.2 eV, and no value from this spectrum is corrected for that. If p, d or f levels of Pu form a band edge, spin–orbit coupling mixes them, which can brighten a weak or forbidden transition, though not one that parity forbids, and can shrink the spread between polarisations. r²SCAN misplaces the f levels of Pu, so the transitions from or to them are unreliable.", "Spin–orbit coupling, which is left out, splits a partly filled f shell, and may change the gap and this spectrum markedly.", "The onsets share the error of HSE06's gap. We have no test on such magnets, and in our tests on four magnetic dioxides of actinides HSE06 missed the measured gap by 0.3 eV on average.", "The remaining notes are on the crystal's structure and ground state.", "A partly filled 5f shell has several states in r²SCAN, and a calculation can end in one that is up to 0.1 eV per atom above the lowest, with another gap and another ranking of the magnetic orders.", "r²SCAN puts the filled 5f levels of plutonium too high and the empty ones too low, so the real gap may be much wider than r²SCAN's.", "With spin–orbit coupling a gap in r²SCAN is usually too narrow, so it needn't be nearer the real one than the gap without.", "r²SCAN can choose the wrong magnetic order, or give one to a crystal that really has none."], "caution": "Some of these results are doubtful; see the notes after them.", "values": {"refractive_index_at_long_wavelengths": 2.16, "electronic_permittivity": 4.66, "refractive_index_at_589_nm": 2.44, "refractive_index_at_589_nm_by_polarisation": {"nearly perpendicular to the ab plane": 2.17, "at 21° from b": 2.44, "at 23° from a": 2.69}, "birefringence_at_long_wavelengths": 0.176, "birefringence_at_589_nm": 0.517, "abbe_number": null, "onset_of_direct_absorption_at_1_per_μm_eV": 2.1, "onset_above_band_gap_eV": 0.02, "onset_of_direct_absorption_at_10_per_μm_eV": 2.81, "direct_absorption_at_589_nm_per_μm": 1.4, "efficiency_of_an_ideal_solar_cell_0.5_μm_thick_by_direct_absorption_percent": 18.5}, "structure": {"cell": {"a": 14.696, "b": 4.075, "c": 7.438, "beta": 110.31}, "sites": [["K", "4i", 0.1379, 0, 0.5618], ["Li", "4i", 0.3179, 0, 0.012], ["Pu", "2a", 0, 0, 0], ["S", "4i", 0.1949, 0, 0.1692], ["S", "4i", 0.4833, 0, 0.2305]], "relaxed_in": "r²SCAN", "starting_structure": "a calculated one from the Alexandria database"}, "ground_state": {"method": "r²SCAN", "program": "dft", "energy_above_hull_meV_per_atom": 3, "magnetic_order": "antiferromagnetic"}, "notes_on_the_results": {"notes": ["Every transition is moved up by 1.03 eV, which makes the least direct gap 2.08 eV, as in HSE06. That is also its band gap.", "The transition across r²SCAN's least direct gap is forbidden or nearly so: its Kane energy 2|p|²/m is under 0.01 eV. The first transition at that point whose mean Kane energy is 1 eV or more lies 2.20 eV higher.", "Some polarisation reaches 1 per μm at 2.08 eV, and at 2.51 eV all of them do, a spread of 0.43 eV. The first polarisation lies at 15° from a and the last nearly perpendicular to the ab plane, 82° apart. In between, the strongest absorption falls back to 0.88 per μm, at 2.28 eV.", "Up to 9 eV, the mean ε₂, smoothed by 0.1 eV, has peaks of 2.3 at 2.9 eV, 4.1 at 4.6 eV, 3.7 at 5.3 eV and 5.7 at 8.1 eV.", "Light of 589 nm lies above the direct gap, so the index there is the real part of a complex one, which we haven't tested and which can change fast with the wavelength. The mean index rises by 0.1678 from 656 to 486 nm, for an Abbe number of 8.6, which doesn't count, since the crystal absorbs at or near those wavelengths.", "Sunlight (AM1.5G) offers 12.9 mA/cm² above the band gap of 2.08 eV, of which a film 500 nm thick on a mirror, with no reflection at its front, absorbs 11.3. With only the radiative loss of a perfect absorber with that gap, a film's efficiency would be 18.5%.", "The remaining notes are on the crystal's structure and ground state.", "The ground state's moments on plutonium are the spins alone, without the orbital moments that spin–orbit coupling brings. The real moments on plutonium, and their order, may be quite different, or they may vanish."]}, "run_times": {"this_property": ["HSE06 single point with band energies, 2 runs (18 atoms, 3×3×3 k-mesh, bands at 8 k-points, spin-polarised): 15 to 23 min each on 16 vCPUs (Intel Xeon).", "PBEsol+U single point, 2 runs (18 atoms, 8 k-points, spin-polarised): 12 to 48 s each on 4 vCPUs (Intel Xeon).", "PBEsol+U single point (18 atoms, 8 k-points, spin-polarised): 15 s on 16 vCPUs (AMD EPYC).", "PBEsol+U search for the lowest filling of the orbitals (18 atoms, 8 k-points, spin-polarised, light settings): 78 s on 4 vCPUs (Intel Xeon).", "r²SCAN single point with independent-particle optics, 2 runs (18 atoms, 120 k-points, spin-polarised): 2.3 min (1 k-point for the optics, 51 empty bands) and 24 min (102 empty bands, k·p interpolation between the k-points) on 16 vCPUs (Intel Xeon).", "Together these used 17 vCPU-hours."]}}